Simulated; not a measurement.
{"formula": "Zr4CN3", "space_group": "Pm-3m", "property": "relaxed structure and formation energy", "method": {"name": "r²SCAN", "program": "dft", "known_error": "On compounds other than oxides and halides in our tests, it missed measured formation enthalpies by 0.06 eV per atom and volumes by 1.6% on average. Its competing phases and elements may have used any of our builds. Put on one zero, their energies agreed within 0.13 meV per atom in nine of ten, but about one magnetic run in fifty ended in another state."}, "notes": ["A learned potential took the relaxation's first steps, and DFT finished it. No distortion of lower symmetry was looked for, except any that an order of spins or orbitals brings, so the crystal may be unstable against one.", "The hull is built from a list of measured and predicted phases of these elements, in the same method. Most of those were relaxed by a learned potential and then loosely by DFT, which in a few left the potential's cell as it was.", "In our tests the cohesive energies of 22 transition metals missed by 0.4 eV per atom on average, and a compound carries its elements' errors in proportion.", "The states at the Fermi level are averaged over about 0.1 eV.", "A label such as Zr1 counts that element's sites, in the structure's order.", "The formation energy is relative to ω-Zr (lower in r²SCAN than its usual form), graphite and N₂ molecules."], "values": {"formation_energy_eV_per_atom": -1.739, "energy_above_hull_meV_per_atom": 5, "cohesive_energy_eV_per_atom": 7.33, "band_gap_eV": 0.0, "states_at_fermi_level_per_eV_per_atom": 0.29, "unenhanced_sommerfeld_coefficient_mJ_per_K2_per_mol_of_atoms": 0.69, "density_g_per_cm3": 7.07, "volume_Å3_per_atom": 12.3, "magnetic_order": "none", "dimensions_of_bonding": 3, "is_polar": false, "nearest_neighbours_Å": {"Zr–C": 2.31, "Zr–N": 2.31}, "neighbours": {"Zr1": "6 N at 2.31 Å and 12 Zr at 3.26 Å [ZrN₆ octahedron]", "Zr2": "2 C at 2.31 Å, 4 N at 2.31 Å and 12 Zr at 3.26 Å [ZrC₂N₄ octahedron]", "C": "6 Zr at 2.31 Å", "N": "6 Zr at 2.31 Å"}, "lowest_mixture_of_other_formulas": [{"formula": "Zr3CN2", "space_group": "Immm", "share_of_atoms": 0.75, "formation_energy_eV_per_atom": -1.675, "structure_is_from": "Alexandria"}, {"formula": "ZrN", "space_group": "P6_3/mmc", "share_of_atoms": 0.25, "formation_energy_eV_per_atom": -1.953, "structure_is_from": "our own calculations"}], "energy_above_that_mixture_meV_per_atom": 5}, "structure": {"cell": {"a": 4.617}, "sites": [["Zr", "1a", 0, 0, 0], ["Zr", "3c", 0, 0.5, 0.5], ["C", "1b", 0.5, 0.5, 0.5], ["N", "3d", 0.5, 0, 0]], "relaxed_in": "r²SCAN", "before_relaxation": {"source": "a calculated one from the Alexandria database", "space_group": "Pm-3m", "cell": {"a": 4.642}, "sites": [["Zr", "1a", 0, 0, 0], ["Zr", "3c", 0, 0.5, 0.5], ["C", "1b", 0.5, 0.5, 0.5], ["N", "3d", 0.5, 0, 0]]}}, "notes_on_the_results": {"notes": ["Through its 6 N, Zr1 shares edges with 12 Zr, and corners with 6 Zr (Zr–N–Zr 180°). Through its 2 C and 4 N, Zr2 shares edges with 12 Zr, and corners with 6 Zr (Zr–C/N–Zr 180°).", "The ZrN in the mixture lies 16 meV per atom below a measured form, which is in space group Fm-3m (COD 1538058).", "Another structure of this formula, one from the Materials Project in space group R-3m, lies 9 meV per atom above the crystal.", "No lower state came from starting with parallel spins."]}, "run_times": {"relaxation_and_ground_state": ["The learned potential PET-MAD, first guess at the structure, which DFT may not use (8 atoms): 12 s on 4 vCPUs (AMD EPYC).", "r²SCAN single point, 5 runs (8 atoms): from 5 s (500 k-points, light settings) to 7 s (500 k-points, spin-polarised, light settings) on 4 vCPUs (AMD EPYC), summing to 32 s.", "r²SCAN relaxation (8 atoms, 500 k-points, 5 steps): 9 s on 4 vCPUs (AMD EPYC).", "r²SCAN single point with band energies (8 atoms, 500 k-points, bands at 91 k-points): 9 s on 4 vCPUs (AMD EPYC).", "Together these used 4.1 vCPU-minutes."]}}